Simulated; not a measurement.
{"material": "amorphous Si₅₅Mg₂₄La₂₁ oxide", "family": "silicate glasses and oxynitrides", "design": {"base": "Si", "second": "Mg", "second_percent": 24, "third": "La", "third_percent": 21, "fourth": null, "fourth_percent": 0, "nitrogen": 0}, "nominal_atomic_percent": {"La": 7.91, "Mg": 9.04, "O": 62.34, "Si": 20.72}, "method": "One cell of this glass, which learned potentials quenched from the melt and DFT then relaxed. One cell's values scatter about the glass's. Springs kept the hot anions from pairing. So fast a quench leaves more disorder than a real glass has, and the composition may really crystallise or unmix. VASP then calculated the cells in r²SCAN+rVV10 at one k-point, without spin. A cell counts as relaxed if no force is over 0.15 eV/Å. A learned potential proposes how the ions follow a strain or a field, and directions in which it slides are pinned. That can leave one cell's modulus a fifth too high. The moduli are Voigt's averages, an upper bound. Neighbours are counted within 1.32 times the cation's usual distance to its three nearest anions, and their means are over the cations. The mean bond length averages each kind of bond's median. The formation energy is from the elements' crystals and molecules, whose runs had their own cutoff and k-meshes, with no correction. The electrons' responses are plain r²SCAN's. The spectrum is of independent electrons on a finer mesh, with the empty bands raised by HSE06's shift. Tauc's line is fitted where α is 30,000 to 200,000 per cm, and no gap is given where it ends well below the cells' lowest transitions. The index is at 633 nm, from ε∞ in a finite field, with that spectrum's dispersion.", "check_against_measurements": {"summary": "Against measurements on dense films and bulk glasses of oxides and oxynitrides, this method's mean error, and its root-mean-square error in a change, were: density 1% low and 5% (45 cases); Young's modulus 18% low and 21% (29 cases); index 1% high and 3% (34 cases); dielectric constant κ 3% low and 37% (76 cases); Tauc gap 13% low and 23% (31 cases, and 1 with no value). Over amorphous materials of all sorts, they were 1% high and 2% for 50 bond lengths, and 1% high and 13% for 53 coordination numbers. No formation energy or thermal conductivity was compared.", "properties": {"density": {"bar": "met", "least_change_taken_as_resolved": "12%"}, "Young's modulus": {"bar": "missed, with an error in a change of 21% (23% among films), against a bar of 11% and 64% for predicting no change", "least_change_taken_as_resolved": "26%"}, "refractive index": {"bar": "missed, with an error in a change of 4.1% among films, against a bar of 3.5% and 19% for predicting no change", "least_change_taken_as_resolved": "7%"}, "dielectric constant κ": {"bar": "missed, with an error in a change of 37% (45% among films), against a bar of 15% and 90% for predicting no change", "least_change_taken_as_resolved": "45%"}, "Tauc gap": {"bar": "missed, with an error in a change of 23%, against a bar of 9% and 39% for predicting no change", "least_change_taken_as_resolved": "26%"}, "mean bond length": {"bar": "missed, with an error in a change of 2.7% among films, against a bar of 2% and 22% for predicting no change", "least_change_taken_as_resolved": "4%"}, "mean coordination number": {"bar": "missed, with an error in a change of 13% (15% among films), against a bar of 10% and 69% for predicting no change", "least_change_taken_as_resolved": "17%"}}}, "atoms_in_the_cell": {"La": 8, "Mg": 9, "O": 63, "Si": 21}, "density_g_per_cm3": 3.767, "youngs_modulus_gpa": 84.171, "mean_coordination": 4.921, "mean_bond_length_angstrom": 2.007, "formation_energy_ev_per_atom": -3.183, "bulk_modulus_gpa": 75.633, "shear_modulus_gpa": 32.016, "failures": [], "structure_from_the_learned_potential": {"cubic_cell_side_angstrom": 10.895, "positions_angstrom": {"La": [[3.605, 5.652, 8.907], [8.036, 2.524, 1.917], [3.767, 0.414, 7.591], [8.84, 1.984, 8.944], [5.751, 8.048, 5.987], [8.951, 9.647, 10.881], [5.556, 0.752, 10.707], [4.658, 1.031, 3.658]], "Mg": [[10.45, 8.796, 4.84], [2.13, 9.244, 9.772], [8.309, 6.905, 2.861], [9.519, 4.963, 10.685], [0.338, 0.561, 7.564], [1.599, 6.192, 5.795], [7.453, 7.127, 9.114], [4.43, 4.226, 5.437], [8.987, 6.42, 6.11]], "O": [[8.131, 4.832, 2.824], [6.877, 0.465, 2.455], [1.392, 3.908, 5.639], [7.674, 3.592, 10.697], [6.571, 9.512, 10.281], [1.014, 3.574, 3.004], [3.309, 5.76, 4.714], [7.039, 9.524, 7.071], [9.423, 10.698, 7.829], [5.814, 4.928, 1.074], [10.745, 6.108, 9.493], [10.032, 10.5, 4.23], [9.244, 8.38, 6.288], [7.759, 6.032, 7.546], [6.09, 5.185, 9.283], [1.273, 4.232, 8.261], [7.752, 1.65, 6.211], [6.719, 3.479, 7.473], [2.745, 0.018, 2.821], [3.706, 9.346, 6.184], [2.168, 7.155, 10.126], [0.711, 9.067, 2.29], [5.001, 2.469, 1.551], [10.159, 7.287, 3.5], [2.617, 7.162, 7.29], [5.57, 7.664, 8.556], [10.715, 5.818, 6.794], [4.373, 7.202, 2.736], [10.584, 1.387, 2.207], [9.306, 2.144, 4.186], [1.879, 1.723, 7.135], [0.195, 8.763, 10.177], [7.819, 8.732, 2.178], [10.857, 6.813, 0.987], [6.117, 9.591, 4.222], [1.79, 6.645, 2.841], [7.92, 6.186, 10.822], [4.103, 9.712, 9.546], [9.556, 4.169, 8.808], [0.97, 1.51, 4.53], [3.304, 2.797, 4.305], [7.482, 6.422, 4.678], [8.533, 4.194, 5.446], [8.079, 0.906, 10.877], [10.123, 2.354, 6.792], [6.115, 1.227, 8.407], [10.115, 3.605, 1.007], [8.686, 8.513, 8.894], [6.1, 3.949, 4.367], [3.804, 4.061, 10.572], [0.349, 1.248, 9.488], [5.302, 5.594, 6.765], [3.118, 1.259, 9.744], [1.298, 8.234, 5.452], [1.713, 9.767, 7.752], [3.55, 4.731, 2.254], [1.595, 10.733, 0.383], [5.126, 1.653, 6.002], [2.937, 8.809, 1.176], [3.517, 3.789, 7.205], [5.284, 9.568, 1.815], [1.598, 2.444, 0.68], [4.925, 7.589, 0.115]], "Si": [[6.694, 9.754, 2.745], [0.416, 2.815, 1.694], [7.441, 4.808, 4.3], [1.666, 1.287, 10.431], [6.838, 4.966, 10.743], [0.461, 7.439, 2.433], [4.403, 8.239, 1.503], [6.502, 5.055, 7.656], [10.483, 1.026, 3.829], [8.599, 9.332, 7.462], [0.6, 7.239, 10.39], [10.743, 5.055, 8.196], [6.359, 1.965, 6.968], [2.298, 8.638, 6.663], [8.984, 2.626, 5.723], [1.989, 9.987, 1.794], [4.449, 3.976, 1.124], [1.995, 3.314, 7.092], [3.269, 6.041, 3.143], [5.302, 8.651, 9.775], [1.719, 2.944, 4.335]]}}, "structure_relaxed_by_dft": {"cubic_cell_side_angstrom": 10.888, "positions_angstrom": {"La": [[3.608, 5.634, 8.885], [8.035, 2.524, 1.904], [3.766, 0.422, 7.605], [8.867, 2.006, 8.946], [5.774, 8.051, 6.004], [8.98, 9.643, 0.007], [5.592, 0.768, 10.71], [4.658, 1.02, 3.669]], "Mg": [[10.424, 8.803, 4.818], [2.182, 9.252, 9.813], [8.27, 6.89, 2.834], [9.584, 5.052, 10.71], [0.375, 0.509, 7.614], [1.58, 6.201, 5.774], [7.489, 7.107, 9.101], [4.408, 4.221, 5.436], [8.974, 6.413, 6.066]], "O": [[8.101, 4.822, 2.804], [6.867, 0.466, 2.43], [1.381, 3.895, 5.644], [7.577, 3.505, 10.67], [6.604, 9.505, 10.297], [1.005, 3.585, 3.022], [3.28, 5.743, 4.71], [7.052, 9.535, 7.09], [9.445, 10.7, 7.809], [5.803, 4.93, 1.072], [10.759, 6.157, 9.441], [9.977, 10.473, 4.118], [9.232, 8.373, 6.272], [7.754, 6.039, 7.511], [6.089, 5.185, 9.262], [1.257, 4.235, 8.261], [7.771, 1.653, 6.217], [6.718, 3.478, 7.456], [2.738, 10.87, 2.871], [3.713, 9.34, 6.209], [2.201, 7.146, 10.124], [0.707, 9.03, 2.288], [4.989, 2.458, 1.559], [10.126, 7.256, 3.491], [2.596, 7.143, 7.278], [5.604, 7.662, 8.55], [10.691, 5.805, 6.76], [4.34, 7.186, 2.72], [10.563, 1.422, 2.189], [9.293, 2.15, 4.191], [1.865, 1.706, 7.147], [0.245, 8.79, 10.188], [7.816, 8.721, 2.16], [10.841, 6.799, 0.954], [6.131, 9.586, 4.222], [1.762, 6.607, 2.826], [7.925, 6.138, 10.808], [4.137, 9.716, 9.547], [9.533, 4.216, 8.848], [0.942, 1.49, 4.527], [3.29, 2.768, 4.33], [7.433, 6.424, 4.649], [8.507, 4.216, 5.424], [8.142, 0.893, 10.88], [10.119, 2.433, 6.809], [6.127, 1.229, 8.419], [10.102, 3.645, 1.003], [8.723, 8.502, 8.894], [6.071, 3.925, 4.356], [3.804, 4.057, 10.556], [0.356, 1.267, 9.503], [5.29, 5.587, 6.741], [3.122, 1.239, 9.765], [1.284, 8.263, 5.453], [1.729, 9.752, 7.785], [3.533, 4.701, 2.256], [1.576, 10.762, 0.434], [5.141, 1.61, 6.009], [2.929, 8.822, 1.144], [3.505, 3.768, 7.205], [5.271, 9.558, 1.821], [1.604, 2.486, 0.687], [4.935, 7.584, 0.11]], "Si": [[6.691, 9.745, 2.734], [0.411, 2.851, 1.694], [7.401, 4.804, 4.28], [1.669, 1.304, 10.455], [6.823, 4.929, 10.724], [0.438, 7.407, 2.423], [4.388, 8.23, 1.492], [6.498, 5.055, 7.636], [10.452, 1.024, 3.804], [8.616, 9.329, 7.463], [0.629, 7.255, 10.361], [10.723, 5.067, 8.179], [6.374, 1.95, 6.972], [2.294, 8.633, 6.672], [8.982, 2.656, 5.725], [1.978, 9.974, 1.816], [4.444, 3.967, 1.122], [1.975, 3.302, 7.099], [3.247, 6.017, 3.135], [5.335, 8.649, 9.773], [1.701, 2.925, 4.344]]}}, "run_times": ["melt and quench on the learned potential PET-MAD-S 1.6 (with VASP's single points, to correct its pressure), 6 runs (98 to 101 atoms): 6,302 to 7,683 s each on 4 vCPUs (AMD EPYC).", "r²SCAN+rVV10 relaxation in VASP, 6 runs (98 to 101 atoms): 430 to 1,941 s each on 16 vCPUs (AMD EPYC, Intel Xeon).", "r²SCAN response to a field in VASP, 4 runs (98 to 101 atoms): 2,170 to 2,863 s each on 16 vCPUs (AMD EPYC).", "r²SCAN+rVV10 force constants in VASP, 4 runs (98 to 101 atoms): 563 to 1,253 s each on 16 vCPUs (AMD EPYC, Intel Xeon).", "r²SCAN+rVV10 elastic constants in VASP, 6 runs (98 to 101 atoms): 872 to 1,918 s each on 16 vCPUs (AMD EPYC, Intel Xeon).", "HSE06 levels in VASP, 4 runs (98 to 101 atoms): 125 to 272 s each on 16 vCPUs (AMD EPYC, Intel Xeon).", "r²SCAN optical spectrum in VASP, 4 runs (98 to 101 atoms): 655 to 886 s each on 16 vCPUs (AMD EPYC).", "r²SCAN response to a field in VASP (again, by damped steps, as the Born charges had missed their sum rule), 2 runs (98 to 101 atoms): 2,298 to 2,636 s each on 16 vCPUs (AMD EPYC)."]}